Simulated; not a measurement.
{"formula": "LaMgFeSnO6", "space_group": "Pc", "property": "infrared spectrum", "method": {"name": "r²SCAN+U (U = 2.5 eV on Fe), from the harmonic vibrations at Γ and the Born charges, with those charges from Berry phases, and with the electronic permittivity in HSE06", "program": "dft", "known_error": "In our tests of r²SCAN on 200 measured infrared and Raman lines of 41 crystals, half of the frequencies were within 1.6% and nine in ten within 7%, soft ones worst, but no intensity was compared with a measurement; none of those tests was on a magnet."}, "notes": ["In our tests HSE06's electronic permittivity was 5% below the measured one in MnO, and 7 to 25% below PBEsol+U's in four oxides.", "By symmetry, the optical modes are 28A′ + 29A″, seen in both Raman and infrared spectra.", "Only a few kinds of bond are examined in naming a mode's motion, so it may also stretch others.", "The lines are at their harmonic, transverse frequencies. Stability away from Γ wasn't calculated. Intensities are areas, averaged over directions and for a mole of the formula as it's written. A relative one has the largest as 100. Brackets give the direction of the field that is absorbed. Only the main shares of the kinetic energy are given.", "The values leave out spin–orbit coupling.", "The remaining notes are on the crystal's structure and ground state.", "In our tests on oxides, the gap in r²SCAN with a U missed measured ones by 0.5 eV on average, and was about as often too wide as too narrow.", "r²SCAN+U can choose the wrong magnetic order, or give one to a crystal that really has none."], "caution": "Some of these results are doubtful; see the notes after them.", "values": {"infrared_active_lines": 57, "strongest_line_cm-1": 228, "its_intensity_km_per_mol": 710, "total_intensity_km_per_mol": 9185, "highest_polar_longitudinal_frequency_cm-1": 733, "lines": [{"frequency_cm-1": 83, "symmetry": "A′ (⊥ b)", "relative_intensity": 18, "raman_active": true, "kinetic_energy": "La 43%, O 31%, Sn 17%"}, {"frequency_cm-1": 98, "symmetry": "A″ (∥ b)", "relative_intensity": 0, "raman_active": true, "kinetic_energy": "La 55%, O 22%, Sn 20%"}, {"frequency_cm-1": 106, "symmetry": "A″ (∥ b)", "relative_intensity": 2, "raman_active": true, "kinetic_energy": "La 71%, O 16%"}, {"frequency_cm-1": 107, "symmetry": "A′ (⊥ b)", "relative_intensity": 22, "raman_active": true, "kinetic_energy": "La 42%, O 30%, Mg 16%"}, {"frequency_cm-1": 129, "symmetry": "A′ (⊥ b)", "relative_intensity": 4, "raman_active": true, "kinetic_energy": "O 59%, Sn 20%"}, {"frequency_cm-1": 143, "symmetry": "A″ (∥ b)", "relative_intensity": 2, "raman_active": true, "kinetic_energy": "Sn 39%, La 22%, Fe 21%"}, {"frequency_cm-1": 151, "symmetry": "A″ (∥ b)", "relative_intensity": 8, "raman_active": true, "kinetic_energy": "O 73%, La 17%"}, {"frequency_cm-1": 157, "symmetry": "A′ (⊥ b)", "relative_intensity": 38, "raman_active": true, "kinetic_energy": "La 51%, Sn 21%, O 16%"}, {"frequency_cm-1": 162, "symmetry": "A″ (∥ b)", "relative_intensity": 25, "raman_active": true, "kinetic_energy": "La 63%, Sn 17%"}, {"frequency_cm-1": 165, "symmetry": "A′ (⊥ b)", "relative_intensity": 9, "raman_active": true, "kinetic_energy": "Mg 30%, La 26%, Sn 18%"}, {"frequency_cm-1": 171, "symmetry": "A″ (∥ b)", "relative_intensity": 0, "raman_active": true, "kinetic_energy": "Sn 61%, Fe 24%"}, {"frequency_cm-1": 177, "symmetry": "A′ (⊥ b)", "relative_intensity": 32, "raman_active": true, "kinetic_energy": "La 39%, O 18%"}, {"frequency_cm-1": 186, "symmetry": "A′ (⊥ b)", "relative_intensity": 9, "raman_active": true, "kinetic_energy": "Mg 68%"}, {"frequency_cm-1": 191, "symmetry": "A″ (∥ b)", "relative_intensity": 3, "raman_active": true, "kinetic_energy": "Mg 43%, O 22%, Fe 18%"}, {"frequency_cm-1": 200, "symmetry": "A″ (∥ b)", "relative_intensity": 24, "raman_active": true, "kinetic_energy": "Mg 56%, O 28%"}, {"frequency_cm-1": 221, "symmetry": "A″ (∥ b)", "relative_intensity": 0, "raman_active": true, "kinetic_energy": "O 50%, Mg 29%"}, {"frequency_cm-1": 227, "symmetry": "A″ (∥ b)", "relative_intensity": 44, "raman_active": true, "kinetic_energy": "O 45%, Fe 34%"}, {"frequency_cm-1": 228, "symmetry": "A′ (⊥ b)", "relative_intensity": 100, "raman_active": true, "kinetic_energy": "Fe 54%, O 26%"}, {"frequency_cm-1": 230, "symmetry": "A″ (∥ b)", "relative_intensity": 14, "raman_active": true, "kinetic_energy": "Mg 64%, O 21%"}, {"frequency_cm-1": 246, "symmetry": "A″ (∥ b)", "relative_intensity": 11, "raman_active": true, "kinetic_energy": "O 77%"}, {"frequency_cm-1": 248, "symmetry": "A′ (⊥ b)", "relative_intensity": 34, "raman_active": true, "kinetic_energy": "Fe 32%, O 30%, Sn 25%"}, {"frequency_cm-1": 254, "symmetry": "A′ (⊥ b)", "relative_intensity": 15, "raman_active": true, "kinetic_energy": "O 77%, Mg 18%"}, {"frequency_cm-1": 268, "symmetry": "A′ (⊥ b)", "relative_intensity": 31, "raman_active": true, "kinetic_energy": "O 43%, Mg 33%"}, {"frequency_cm-1": 269, "symmetry": "A′ (⊥ b)", "relative_intensity": 48, "raman_active": true, "kinetic_energy": "O 52%, Sn 22%, Mg 19%"}, {"frequency_cm-1": 273, "symmetry": "A″ (∥ b)", "relative_intensity": 57, "raman_active": true, "kinetic_energy": "O 77%"}, {"frequency_cm-1": 289, "symmetry": "A′ (⊥ b)", "relative_intensity": 31, "raman_active": true, "kinetic_energy": "O 60%, Fe 26%"}, {"frequency_cm-1": 291, "symmetry": "A″ (∥ b)", "relative_intensity": 0, "raman_active": true, "kinetic_energy": "O 46%, Fe 29%, Sn 21%"}, {"frequency_cm-1": 294, "symmetry": "A′ (⊥ b)", "relative_intensity": 13, "raman_active": true, "kinetic_energy": "O 43%, Fe 30%, Mg 20%"}, {"frequency_cm-1": 297, "symmetry": "A′ (⊥ b)", "relative_intensity": 49, "raman_active": true, "kinetic_energy": "O 69%"}, {"frequency_cm-1": 297, "symmetry": "A″ (∥ b)", "relative_intensity": 91, "raman_active": true, "kinetic_energy": "O 62%, Fe 30%"}, {"frequency_cm-1": 304, "symmetry": "A″ (∥ b)", "relative_intensity": 11, "raman_active": true, "kinetic_energy": "O 63%, Sn 17%"}, {"frequency_cm-1": 323, "symmetry": "A″ (∥ b)", "relative_intensity": 8, "raman_active": true, "kinetic_energy": "O 40%, Mg 26%, Fe 21%"}, {"frequency_cm-1": 337, "symmetry": "A′ (⊥ b)", "relative_intensity": 98, "raman_active": true, "kinetic_energy": "O 61%, Sn 22%, Fe 15%"}, {"frequency_cm-1": 345, "symmetry": "A″ (∥ b)", "relative_intensity": 2, "raman_active": true, "kinetic_energy": "O 83%"}, {"frequency_cm-1": 355, "symmetry": "A″ (∥ b)", "relative_intensity": 2, "raman_active": true, "kinetic_energy": "O 80%"}, {"frequency_cm-1": 357, "symmetry": "A′ (⊥ b)", "relative_intensity": 89, "raman_active": true, "kinetic_energy": "O 84%"}, {"frequency_cm-1": 368, "symmetry": "A′ (⊥ b)", "relative_intensity": 4, "raman_active": true, "kinetic_energy": "O 90%"}, {"frequency_cm-1": 396, "symmetry": "A′ (⊥ b)", "relative_intensity": 15, "raman_active": true, "kinetic_energy": "O 72%"}, {"frequency_cm-1": 418, "symmetry": "A″ (∥ b)", "relative_intensity": 15, "raman_active": true, "kinetic_energy": "O 82%"}, {"frequency_cm-1": 423, "symmetry": "A′ (⊥ b)", "relative_intensity": 27, "raman_active": true, "kinetic_energy": "O 95%"}, {"frequency_cm-1": 430, "symmetry": "A″ (∥ b)", "relative_intensity": 0, "raman_active": true, "kinetic_energy": "O 96%"}, {"frequency_cm-1": 431, "symmetry": "A′ (⊥ b)", "relative_intensity": 28, "raman_active": true, "kinetic_energy": "O 98%"}, {"frequency_cm-1": 446, "symmetry": "A′ (⊥ b)", "relative_intensity": 8, "raman_active": true, "kinetic_energy": "O 95%"}, {"frequency_cm-1": 465, "symmetry": "A″ (∥ b)", "relative_intensity": 4, "raman_active": true, "kinetic_energy": "O 97%"}, {"frequency_cm-1": 470, "symmetry": "A′ (⊥ b)", "relative_intensity": 2, "raman_active": true, "kinetic_energy": "O 98%", "motion": "stretches Sn–O"}, {"frequency_cm-1": 492, "symmetry": "A″ (∥ b)", "relative_intensity": 1, "raman_active": true, "kinetic_energy": "O 93%", "motion": "stretches Sn–O"}, {"frequency_cm-1": 503, "symmetry": "A′ (⊥ b)", "relative_intensity": 13, "raman_active": true, "kinetic_energy": "O 97%", "motion": "stretches Sn–O and Fe–O"}, {"frequency_cm-1": 511, "symmetry": "A″ (∥ b)", "relative_intensity": 0, "raman_active": true, "kinetic_energy": "O 95%", "motion": "stretches Sn–O"}, {"frequency_cm-1": 519, "symmetry": "A″ (∥ b)", "relative_intensity": 28, "raman_active": true, "kinetic_energy": "O 89%"}, {"frequency_cm-1": 536, "symmetry": "A′ (⊥ b)", "relative_intensity": 51, "raman_active": true, "kinetic_energy": "O 97%", "motion": "stretches Sn–O"}, {"frequency_cm-1": 552, "symmetry": "A′ (⊥ b)", "relative_intensity": 11, "raman_active": true, "kinetic_energy": "O 95%", "motion": "stretches Sn–O and Fe–O"}, {"frequency_cm-1": 565, "symmetry": "A″ (∥ b)", "relative_intensity": 70, "raman_active": true, "kinetic_energy": "O 96%", "motion": "stretches Sn–O and Fe–O"}, {"frequency_cm-1": 602, "symmetry": "A″ (∥ b)", "relative_intensity": 4, "raman_active": true, "kinetic_energy": "O 95%", "motion": "stretches Sn–O and Fe–O"}, {"frequency_cm-1": 621, "symmetry": "A″ (∥ b)", "relative_intensity": 0, "raman_active": true, "kinetic_energy": "O 95%", "motion": "stretches Sn–O and Fe–O"}, {"frequency_cm-1": 622, "symmetry": "A′ (⊥ b)", "relative_intensity": 52, "raman_active": true, "kinetic_energy": "O 97%", "motion": "stretches Sn–O and Fe–O"}, {"frequency_cm-1": 699, "symmetry": "A″ (∥ b)", "relative_intensity": 16, "raman_active": true, "kinetic_energy": "O 99%", "motion": "stretches Sn–O and Fe–O"}, {"frequency_cm-1": 700, "symmetry": "A′ (⊥ b)", "relative_intensity": 1, "raman_active": true, "kinetic_energy": "O 99%", "motion": "stretches Sn–O and Fe–O"}]}, "structure": {"cell": {"a": 5.405, "b": 5.596, "c": 9.48, "beta": 124.35}, "sites": [["Mg", "2a", 0, 0.1913, 0], ["La", "2a", 0.4612, 0.2876, 0.501], ["Fe", "2a", 0.2233, 0.2485, 0.7524], ["Sn", "2a", 0.7206, 0.2502, 0.2487], ["O", "2a", 0.0637, 0.0188, 0.3159], ["O", "2a", 0.3434, 0.4438, 0.1882], ["O", "2a", 0.4347, 0.0279, 0.6902], ["O", "2a", 0.6148, 0.2788, 1.001], ["O", "2a", 0.8828, 0.1944, 0.5035], ["O", "2a", 0.9737, 0.442, 0.8148]], "relaxed_in": "r²SCAN+U (U = 2.5 eV on Fe)", "starting_structure": "a guess, made by putting other elements into a known structure and scaling its cell"}, "ground_state": {"method": "r²SCAN+U", "program": "dft", "energy_above_hull_meV_per_atom": 133, "magnetic_order": "antiferromagnetic"}, "notes_on_the_results": {"notes": ["The second strongest line, at 337 cm⁻¹, is 98% as strong as the strongest, so a small error could make them change places.", "The Born charges, as means over directions and each element's atoms, are 2.26 for Mg, 4.18 for La, 3.85 for Fe, 4.38 for Sn and −2.45 for O. A line's dipole needn't follow from the mean Born charges, since their principal values run from −3.34 to −1.60 for O."]}, "run_times": {"this_property": ["r²SCAN+U finite-difference Γ-point phonons with their ground state (40 atoms, 32 k-points, spin-polarised): 24 min on 16 vCPUs (Intel Xeon).", "r²SCAN+U single point with Berry-phase polarisation, 61 runs (40 atoms, 48 k-points, spin-polarised): 45 s to 2.1 min each on 16 vCPUs, summing to 72 min.", "HSE06 single point (40 atoms, 12 k-points, spin-polarised): 1.7 min on 16 vCPUs (Intel Xeon).", "HSE06 DFPT permittivity and Born charges with their ground state (40 atoms, 12 k-points, further k-points of its own for the field's response, spin-polarised): 18 min on 32 vCPUs (Intel Xeon).", "Together these used 36 vCPU-hours."]}}